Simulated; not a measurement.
{"formula": "BaSnRuO6", "space_group": "P-31c", "property": "Mössbauer parameters", "of": {"nucleus": "119Sn"}, "method": {"name": "r²SCAN", "program": "dft", "known_error": "In our tests its isomer shifts missed 27 measured ones by 0.12 mm/s on average, and its splittings were typically a quarter off, and too large for tin(II)."}, "notes": ["The parameters are for atoms at rest. Velocities are for the γ ray of 23.87 keV. The splitting has the sign of eQVzz, for the excited level's tabulated quadrupole moment Q of −132 mb (Stone, IAEA, INDC(NDS)-0833, 2021).", "The hyperfine field rests on the calculated magnetic order, leaves out its orbital and dipolar parts, and isn't given as a value. At Sb in Pd₂MnSb it was 15% too large (Phys. Rev. C 13, OSTI 7362589).", "The isomer shift is against CaSnO₃ or SnO₂, from the density at the nucleus by a straight line that is fitted to the measured shifts of 27 sites. How well it ranks similar crystals hasn't been tested.", "Spin–orbit coupling is left out, which can move the gradients at and beside Sn. In our tests it moved some heavy elements' by next to nothing, and Bi's in Bi₂Se₃ by over half.", "The gradients are those of the magnetic state, whose order, uneven filling of the orbitals or slight distortion can give a site a gradient or an asymmetry that the structure's symmetry forbids.", "The remaining notes are on the crystal's structure and ground state.", "The magnetic orders were compared without spin–orbit coupling, which is strong on Ru, and can change which is lowest.", "r²SCAN can choose the wrong magnetic order, or give one to a crystal that really has none."], "caution": "The crystal's structure or ground state is in some doubt; see the notes after the results.", "structure": {"cell": {"a": 5.354, "c": 11.311}, "sites": [["Ba", "2b", 0, 0, 0], ["Sn", "2c", "1/3", "2/3", 0.25], ["Ru", "2d", "2/3", "1/3", 0.25], ["O", "12i", 0.0203, 0.4035, 0.6513]], "relaxed_in": "r²SCAN", "starting_structure": "a calculated one from the Alexandria database"}, "values": {"sites": {"Sn": {"isomer_shift_mm_per_s": 0.32, "quadrupole_splitting_mm_per_s": -0.87, "Vzz_1e21_V_per_m2": 10.4, "asymmetry": 0.22, "Vzz_axis": "at 78° to its shortest bond (to O)", "contact_hyperfine_field_T": null}}}, "ground_state": {"method": "r²SCAN", "program": "dft", "energy_above_hull_meV_per_atom": 86, "magnetic_order": "antiferromagnetic"}, "notes_on_the_results": {"notes": ["At Sn the calculation gives a contact hyperfine field of size 15.5 T.", "By Löwdin's projections, Sn's valence shell holds 0.85 s and 1.45 p electrons, of which the p orbital along the axis of Vzz holds 0.47 electrons, and the two across it 0.49 each on average. These counts move charge from anions to cations, so they compare only between sites with like neighbours, and to about 0.03 electron. In our tests an imbalance of under 0.2 electron followed the gradient poorly. In a few test crystals an s electron was worth about +3.6 mm/s of shift, and a p electron −0.4.", "The remaining notes are on the crystal's structure and ground state.", "In its magnetic order, a distortion strains the crystal by up to 2.4% and shifts atoms by up to 0.06 Å, which is averaged out in the structure that is given.", "Without a U, the gap in r²SCAN of a compound with moments on an open d shell can be several times too narrow."]}, "run_times": {"this_property": ["r²SCAN single point with electric field gradients (36 atoms, 72 k-points, spin-polarised): 37 s on 16 vCPUs (AMD EPYC).", "r²SCAN single point (36 atoms, 72 k-points, spin-polarised): 52 s on 16 vCPUs (AMD EPYC).", "Together these used 24 vCPU-minutes."]}}